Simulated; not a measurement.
{"formula": "BaAlCr2O8", "space_group": "P1", "property": "electric field gradients and quadrupole couplings", "method": {"name": "r²SCAN+U (U = 1 eV on Cr)", "program": "dft", "known_error": "In our tests on 74 crystals, none a known magnet or with a U, 83 quadrupole couplings lay typically 10% from the measured ones, but small ones can be far off, and in four salts with nearly degenerate d orbitals Fe's Mössbauer splittings were mostly 1.6 to 3 times too large."}, "notes": ["The gradients are for atoms at rest. Vzz is the tensor's principal value of largest size. A coupling is the size of eQVzz/h, for the isotope's tabulated quadrupole moment Q (Stone, IAEA, INDC(NDS)-0833, 2021). A site's number counts its element's sites in the structure's order.", "The gradients are those of the magnetic state, whose order, uneven filling of the orbitals or slight distortion can give a site a gradient or an asymmetry that the structure's symmetry forbids. Where it makes a site's atoms differ, the largest is given. An NQR line leaves out the hyperfine field of that order, which would split it.", "The remaining notes are on the crystal's structure and ground state.", "r²SCAN+U can choose the wrong magnetic order, or give one to a crystal that really has none.", "With a U, an order of the d orbitals can distort a crystal far more than it really does."], "caution": "Some of these results are doubtful; see the notes after them.", "structure": {"cell": {"a": 5.177, "b": 5.182, "c": 7.228, "alpha": 90.24, "beta": 90.13, "gamma": 119.89}, "sites": [["Ba", "1a", 0, 0, 0], ["Al", "1a", 0.9991, 0.0029, 0.4806], ["Cr", "1a", 0.3327, 0.6722, 0.7155], ["Cr", "1a", 0.6694, 0.3367, 0.2637], ["O", "1a", 0.0913, 0.3316, 0.6455], ["O", "1a", 0.231, 0.9149, 0.6522], ["O", "1a", 0.3198, 0.2373, 0.3323], ["O", "1a", 0.3363, 0.6712, 0.9398], ["O", "1a", 0.6742, 0.7745, 0.6462], ["O", "1a", 0.6761, 0.3528, 0.0341], ["O", "1a", 0.756, 0.0744, 0.3266], ["O", "1a", 0.9305, 0.6801, 0.3366]], "relaxed_in": "r²SCAN+U (U = 1 eV on Cr)", "starting_structure": "a calculated one from the Alexandria database"}, "values": {"sites": {"Ba": {"Vzz_1e21_V_per_m2": -8.24, "asymmetry": 0.1, "isotope": "137Ba", "quadrupole_coupling_size_MHz": 47.0, "highest_NQR_line_MHz": 23.5}, "Al": {"Vzz_1e21_V_per_m2": -0.093, "asymmetry": 0.5, "Vzz_axis": "at 20° to its shortest bond (to O)", "isotope": "27Al", "quadrupole_coupling_size_MHz": 0.33, "highest_NQR_line_MHz": 0.095}, "Cr1": {"Vzz_1e21_V_per_m2": 1.95, "asymmetry": 0.37, "isotope": "53Cr", "quadrupole_coupling_size_MHz": 7.08, "highest_NQR_line_MHz": 3.62}, "Cr2": {"Vzz_1e21_V_per_m2": 9.01, "asymmetry": 0.22, "isotope": "53Cr", "quadrupole_coupling_size_MHz": 32.7, "highest_NQR_line_MHz": 16.5}, "O1": {"Vzz_1e21_V_per_m2": 4.41, "asymmetry": 0.26, "isotope": "17O", "quadrupole_coupling_size_MHz": 2.73, "highest_NQR_line_MHz": 0.808}, "O2": {"Vzz_1e21_V_per_m2": 4.5, "asymmetry": 0.33, "isotope": "17O", "quadrupole_coupling_size_MHz": 2.78, "highest_NQR_line_MHz": 0.819}, "O3": {"Vzz_1e21_V_per_m2": 4.88, "asymmetry": 0.73, "isotope": "17O", "quadrupole_coupling_size_MHz": 3.02, "highest_NQR_line_MHz": 0.836}, "O4": {"Vzz_1e21_V_per_m2": 3.32, "asymmetry": 0.07, "isotope": "17O", "quadrupole_coupling_size_MHz": 2.05, "highest_NQR_line_MHz": 0.615}, "O5": {"Vzz_1e21_V_per_m2": 4.5, "asymmetry": 0.2, "isotope": "17O", "quadrupole_coupling_size_MHz": 2.79, "highest_NQR_line_MHz": 0.83}, "O6": {"Vzz_1e21_V_per_m2": -4.31, "asymmetry": 0.73, "isotope": "17O", "quadrupole_coupling_size_MHz": 2.67, "highest_NQR_line_MHz": 0.737}, "O7": {"Vzz_1e21_V_per_m2": 4.63, "asymmetry": 0.81, "isotope": "17O", "quadrupole_coupling_size_MHz": 2.87, "highest_NQR_line_MHz": 0.783}, "O8": {"Vzz_1e21_V_per_m2": 4.92, "asymmetry": 0.84, "isotope": "17O", "quadrupole_coupling_size_MHz": 3.04, "highest_NQR_line_MHz": 0.826}}}, "ground_state": {"method": "r²SCAN+U", "program": "dft", "energy_above_hull_meV_per_atom": 81, "magnetic_order": "antiferromagnetic", "kind_of_order_is_decided_in_this_method": false}, "notes_on_the_results": {"notes": ["By Löwdin's projections, Al's p orbital along the axis of Vzz holds 0.44 electrons, and the two across it 0.42 each on average. These counts move charge from anions to cations, so they compare only between sites with like neighbours, and to about 0.03 electron. In our tests an imbalance of under 0.2 electron followed the gradient poorly.", "Where the asymmetry is near 1, Vzz's sign and axis say little.", "The remaining notes are on the crystal's structure and ground state.", "The crystal's relaxation began in space group P-3m1 with 12 atoms in the primitive cell, and didn't keep that symmetry.", "Against the structure on which the magnetic orders were first compared, the lowest one's relaxation strains the crystal by up to 2.9% and shifts atoms by up to 0.49 Å.", "The electrons with a U may settle in several states, and this is the lowest that a search found in this cell.", "In our tests on oxides of tetravalent or pentavalent Cr, so narrow a gap in r²SCAN with a U was typically a quarter of HSE06's. So it may be several times too narrow, though the only one that we could set against measurement was too wide."]}, "run_times": {"this_property": ["r²SCAN+U single point with electric field gradients (24 atoms, 288 k-points, spin-polarised): 5.5 min on 16 vCPUs (AMD EPYC).", "r²SCAN+U single point (24 atoms, 288 k-points, spin-polarised): 7.7 min on 16 vCPUs (AMD EPYC).", "Together these used 3.5 vCPU-hours."]}}